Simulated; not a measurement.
{"formula": "Y7Ru6Sn23", "space_group": "P-3m1", "property": "Mössbauer parameters", "of": {"nucleus": "119Sn"}, "method": {"name": "r²SCAN", "program": "dft", "known_error": "In our tests its isomer shifts missed 27 measured ones by 0.12 mm/s on average, and its splittings were typically a quarter off, and too large for tin(II)."}, "notes": ["The parameters are for atoms at rest. Velocities are for the γ ray of 23.87 keV. The splitting has the sign of eQVzz, for the excited level's tabulated quadrupole moment Q of −132 mb (Stone, IAEA, INDC(NDS)-0833, 2021). A site's number counts its element's sites in the structure's order.", "The isomer shift is against CaSnO₃ or SnO₂, from the density at the nucleus by a straight line that is fitted to the measured shifts of 27 sites. How well it ranks similar crystals hasn't been tested.", "Spin–orbit coupling is left out, which can move the gradients at and beside Sn. In our tests it moved some heavy elements' by next to nothing, and Bi's in Bi₂Se₃ by over half.", "Where the asymmetry is near 1, the signs and Vzz's axis say little."], "structure": {"cell": {"a": 9.834, "c": 9.993}, "sites": [["Y", "1a", 0, 0, 0], ["Y", "6i", 0.484, 0.516, 0.302], ["Ru", "6i", 0.1693, 0.8307, 0.7979], ["Sn", "1b", 0, 0, 0.5], ["Sn", "2d", "1/3", "2/3", 0.1253], ["Sn", "2d", "1/3", "2/3", 0.8234], ["Sn", "6g", 0.348, 0, 0], ["Sn", "6i", 0.1166, 0.8834, 0.2778], ["Sn", "6i", 0.2227, 0.7773, 0.5386]], "relaxed_in": "r²SCAN", "starting_structure": "a guess, made by putting other elements into another crystal's structure, and relaxing or resizing it with learned potentials"}, "values": {"sites": {"Sn1": {"isomer_shift_mm_per_s": 2.45, "quadrupole_splitting_mm_per_s": 0.6, "Vzz_1e21_V_per_m2": -7.23, "asymmetry": 0, "Vzz_axis": "along c"}, "Sn2": {"isomer_shift_mm_per_s": 2.24, "quadrupole_splitting_mm_per_s": 0.69, "Vzz_1e21_V_per_m2": -8.33, "asymmetry": 0, "Vzz_axis": "along c (towards a neighbouring Sn)"}, "Sn3": {"isomer_shift_mm_per_s": 1.95, "quadrupole_splitting_mm_per_s": -1.97, "Vzz_1e21_V_per_m2": 23.8, "asymmetry": 0, "Vzz_axis": "along c (towards a neighbouring Sn)"}, "Sn4": {"isomer_shift_mm_per_s": 2.12, "quadrupole_splitting_mm_per_s": -2.74, "Vzz_1e21_V_per_m2": 28.9, "asymmetry": 0.95, "Vzz_axis": "at 83° to its shortest bond (to Ru)"}, "Sn5": {"isomer_shift_mm_per_s": 2.01, "quadrupole_splitting_mm_per_s": 2.15, "Vzz_1e21_V_per_m2": -25.1, "asymmetry": 0.46, "Vzz_axis": "at right angles to c"}, "Sn6": {"isomer_shift_mm_per_s": 2.16, "quadrupole_splitting_mm_per_s": -1.97, "Vzz_1e21_V_per_m2": 23.8, "asymmetry": 0.1, "Vzz_axis": "at 81° to its shortest bond (to Ru)"}}, "mean_isomer_shift_mm_per_s": 2.11}, "ground_state": {"method": "r²SCAN", "program": "dft", "energy_above_hull_meV_per_atom": 0, "magnetic_order": "none"}, "notes_on_the_results": {"notes": ["By Löwdin's projections, Sn3's valence shell holds 1.41 s and 2.59 p electrons, of which the p orbital along the axis of Vzz holds 0.69 electrons, and the two across it 0.95 each on average; Sn4's valence shell holds 1.43 s and 2.52 p electrons, of which the p orbital along the axis of Vzz holds 0.66 electrons, and the two across it 0.93 each on average; Sn5's valence shell holds 1.40 s and 2.60 p electrons, of which the p orbital along the axis of Vzz holds 1.00 electrons, and the two across it 0.80 each on average. These counts move charge from anions to cations, so they compare only between sites with like neighbours, and to about 0.03 electron. In our tests such counts followed large changes of a gradient, but not always those of about 10%. In a few test crystals an s electron was worth about +3.6 mm/s of shift, and a p electron −0.4."]}, "run_times": {"this_property": ["r²SCAN single point with electric field gradients, 2 runs (36 atoms): 19 s (144 k-points) and 30 s (5×5×5 k-mesh) on 16 vCPUs.", "r²SCAN single point (36 atoms, 5×5×5 k-mesh): 65 s on 16 vCPUs (Intel Xeon).", "Together these used 30 vCPU-minutes."]}}